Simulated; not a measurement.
{"formula": "Pt4Ga3Al", "space_group": "R3", "property": "plasma frequency and Fermi velocity", "method": {"name": "r²SCAN", "program": "The DFT code and BoltzTraP2 26.3.1", "known_error": "In our tests on 28 metals, its plasma frequencies missed the measured ones by 13% in the median and were mostly too high, most of all in the magnets Fe and FeSn, at 1.7 and 2.6 times the measured."}, "notes": ["BoltzTraP2 interpolated the bands from 342 irreducible k-points. The sums over the Fermi surface are at 300 K, without spin–orbit coupling. The plasma frequency is Drude's, unscreened. All electrons are taken to have one mean free path λ, which isn't calculated. Correlations that make electrons heavier are left out."], "values": {"plasma_frequency_eV": 3.12, "rms_fermi_velocity_1e5_m_per_s": 5.25, "resistivity_times_mean_free_path_1e-16_ohm_m2": 28.2, "lowest_plasma_frequency_eV": 3.08, "highest_plasma_frequency_eV": 3.14, "resistivity_times_mean_free_path_along_best_axis_1e-16_ohm_m2": 27.8, "resistivity_times_mean_free_path_along_worst_axis_1e-16_ohm_m2": 29.2}, "structure": {"cell": {"a": 6.944, "c": 8.495}, "sites": [["Pt", "3a", 0, 0, 0], ["Pt", "9b", 0.0354, 0.7676, 0.4661], ["Ga", "9b", 0.1023, 0.3934, 0.902], ["Al", "3a", 0, 0, 0.6933]], "relaxed_in": "r²SCAN", "starting_structure": "a calculated one from the Open Quantum Materials Database"}, "ground_state": {"method": "r²SCAN", "program": "dft", "energy_above_hull_meV_per_atom": 27, "magnetic_order": "none"}, "notes_on_the_results": {"notes": ["The plasma frequency is 3.14 eV in the ab plane and 3.08 along c, with a root mean square of 3.12. On their own k-mesh, these sums have 0.20 states per eV and atom at the Fermi level.", "The resistivity times λ is 27.8 × 10⁻¹⁶ Ω m² in the ab plane and 29.2 along c, with a harmonic mean of 28.2."]}, "run_times": {"this_property": ["r²SCAN single point with band energies (8 atoms, 432 k-points, bands at 120 k-points): 29 s on 4 vCPUs (AMD EPYC).", "r²SCAN single point with band energies, 2 runs (8 atoms, 432 k-points): 16 s (bands at 320 k-points) and 19 s (bands at 342 k-points) on 16 vCPUs (AMD EPYC).", "BoltzTraP2, band interpolation and Boltzmann transport, 2 runs (8 atoms, 4 bands): 5 s (120 irreducible k-points) and 6 s (342 irreducible k-points) on 4 vCPUs (AMD EPYC).", "Together these used 12 vCPU-minutes."]}}